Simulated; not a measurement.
{"material": "amorphous Ge₇Se₉₃", "family": "infrared chalcogenide glasses", "design": {"base": "Se", "second": "Ge", "second_percent": 7, "third": null, "third_percent": 0, "fourth": null, "fourth_percent": 0}, "nominal_atomic_percent": {"Ge": 7.0, "Se": 93.0}, "method": "One cell of this glass, which learned potentials quenched from the melt and DFT then relaxed. One cell's values scatter about the glass's. The melts were cooled under a load, which was chosen to bring six trial glasses near their measured densities. So fast a quench leaves more disorder than a real glass has, and the composition may really crystallise or unmix. VASP then calculated the cells in r²SCAN+rVV10 at one k-point, without spin. A cell counts as relaxed if no force is over 0.15 eV/Å. A learned potential proposes how the ions follow a strain or a field, and directions in which it slides are pinned. That can leave one cell's modulus a fifth too high. The moduli are Voigt's averages, an upper bound. Neighbours are counted within 0.4 Å of the sum of their covalent radii but not across four-membered rings, and their means are over the atoms. The mean bond length averages each kind of bond's median. The formation energy is from the elements' crystals and molecules, whose runs had their own cutoff and k-meshes, with no correction. The electrons' responses are plain r²SCAN's. The spectrum is of independent electrons on a finer mesh, with the empty bands raised by HSE06's shift. Tauc's line is fitted where α is 100,000 to 400,000 per cm. The index is at 1550 nm, from that spectrum alone. The index leaves out the defects' absorption, below the Tauc gap or under 0.25 eV in r²SCAN. A nearly gapless cell's index can be a fifth from the others'.", "check_against_measurements": {"summary": "Against measurements on chalcogenide films and glasses, this method's mean error, and its root-mean-square error in a change, were: density 3% low and 4% (32 cases, and 1 with no value); Young's modulus 14% low and 20% (32 cases); index 7% high and 11% (18 cases); dielectric constant κ 4% high and 24% (8 cases, and 2 with no value); Tauc gap 22% low and 29% (27 cases). Over amorphous materials of all sorts, they were 1% high and 2% for 50 bond lengths, and 1% high and 13% for 53 coordination numbers. Between like materials the Tauc gap did no better than predicting no change. There were too few cases to judge dielectric constant κ. No formation energy or thermal conductivity was compared.", "properties": {"density": {"bar": "met", "least_change_taken_as_resolved": "10%"}, "Young's modulus": {"bar": "missed, with an error in a change of 20%, against a bar of 13% and 44% for predicting no change", "least_change_taken_as_resolved": "22%"}, "refractive index": {"bar": "missed, with an error in a change of 11%, against a bar of 3.5% and 22% for predicting no change", "least_change_taken_as_resolved": "13%"}, "mean bond length": {"bar": "missed, with an error in a change of 2.7% among films, against a bar of 2% and 22% for predicting no change", "least_change_taken_as_resolved": "4%"}, "mean coordination number": {"bar": "missed, with an error in a change of 13% (15% among films), against a bar of 10% and 69% for predicting no change", "least_change_taken_as_resolved": "17%"}}, "failed": {"Tauc gap, between like materials": "an error in a change of 29%, against a bar of 9% and 24% for predicting no change"}}, "atoms_in_the_cell": {"Ge": 7, "Se": 93}, "density_g_per_cm3": 4.167, "youngs_modulus_gpa": 11.95, "mean_coordination": 2.14, "mean_bond_length_angstrom": 2.368, "formation_energy_ev_per_atom": 0.033, "static_dielectric_constant": 8.154, "refractive_index": 2.575, "tauc_gap_ev": 1.54, "bulk_modulus_gpa": 10.027, "shear_modulus_gpa": 4.591, "electronic_dielectric_constant": 6.722, "hse06_gap_between_levels_at_gamma_ev": 1.878, "failures": [], "structure_from_the_learned_potential": {"cubic_cell_side_angstrom": 14.571, "positions_angstrom": {"Ge": [[5.827, 10.783, 1.349], [1.266, 1.172, 13.579], [13.149, 10.009, 12.114], [1.355, 14.327, 10.898], [8.273, 10.008, 3.725], [3.608, 4.933, 7.823], [8.766, 12.881, 1.143]], "Se": [[5.223, 7.7, 6.048], [10.287, 0.705, 11.402], [11.612, 4.411, 12.895], [6.247, 9.139, 7.596], [1.499, 4.293, 12.292], [4.704, 13.162, 7.144], [7.538, 14.348, 9.138], [7.299, 9.525, 14.511], [11.237, 5.86, 0.249], [5.74, 5.576, 6.918], [12.0, 12.915, 14.435], [14.233, 7.954, 0.138], [8.973, 1.859, 12.917], [3.632, 5.193, 0.44], [3.722, 14.342, 5.405], [2.842, 10.56, 6.108], [3.541, 10.444, 0.779], [11.04, 7.19, 6.565], [14.141, 1.067, 3.52], [12.584, 5.781, 11.349], [11.669, 2.236, 10.207], [6.415, 13.024, 0.814], [5.067, 8.714, 9.588], [0.236, 6.211, 12.164], [1.53, 2.597, 9.205], [5.36, 14.191, 3.686], [12.487, 10.891, 9.101], [7.723, 2.932, 7.324], [9.964, 8.436, 9.729], [11.407, 13.899, 5.466], [2.804, 3.788, 5.894], [9.704, 9.767, 11.677], [1.112, 3.358, 14.476], [6.051, 5.182, 11.526], [1.723, 1.03, 2.464], [0.354, 5.864, 8.76], [14.54, 6.249, 6.453], [3.479, 4.989, 2.746], [10.467, 12.983, 7.4], [13.899, 8.568, 2.426], [8.4, 12.11, 6.685], [2.517, 11.631, 2.522], [3.735, 3.334, 9.605], [2.662, 7.076, 3.4], [1.29, 14.105, 0.745], [6.683, 1.642, 12.149], [0.448, 9.888, 13.621], [5.556, 2.906, 13.812], [7.801, 4.51, 4.062], [8.901, 0.496, 2.068], [9.792, 12.646, 13.567], [14.102, 0.779, 12.017], [8.466, 3.991, 1.927], [4.519, 1.391, 0.72], [5.987, 10.581, 3.717], [13.711, 9.041, 9.996], [5.282, 0.212, 8.773], [8.084, 7.091, 9.568], [14.529, 8.564, 6.552], [2.508, 6.805, 8.843], [8.325, 7.787, 2.872], [11.295, 8.996, 13.22], [12.984, 12.365, 4.678], [6.039, 10.419, 12.704], [5.433, 6.779, 0.281], [3.135, 0.737, 12.14], [0.298, 6.635, 3.261], [0.571, 3.066, 6.356], [8.936, 9.917, 6.006], [9.762, 4.064, 7.593], [14.07, 3.271, 4.248], [0.36, 13.276, 5.672], [1.072, 11.728, 7.245], [10.863, 4.07, 1.67], [7.649, 12.182, 10.031], [5.099, 7.084, 12.578], [1.676, 10.099, 4.135], [5.564, 1.782, 2.86], [12.181, 9.188, 6.325], [8.347, 5.493, 11.342], [3.076, 9.911, 9.481], [7.766, 2.308, 5.078], [9.877, 11.284, 2.541], [10.715, 7.765, 2.915], [12.107, 0.656, 0.245], [6.85, 12.588, 12.285], [11.344, 6.147, 4.436], [11.24, 2.286, 7.913], [1.561, 0.316, 8.613], [12.615, 12.153, 11.185], [3.604, 11.784, 10.85], [11.215, 0.701, 2.42], [1.276, 11.996, 11.302]]}}, "structure_relaxed_by_dft": {"cubic_cell_side_angstrom": 14.626, "positions_angstrom": {"Ge": [[5.896, 10.778, 1.352], [1.266, 1.153, 13.701], [13.146, 10.0, 12.144], [1.324, 14.446, 10.944], [8.324, 10.009, 3.712], [3.596, 5.041, 7.903], [8.832, 12.861, 1.149]], "Se": [[5.275, 7.723, 6.115], [10.26, 0.562, 11.427], [11.338, 4.497, 12.7], [6.29, 9.245, 7.611], [1.591, 4.196, 12.481], [4.635, 13.319, 7.225], [7.512, 14.448, 9.222], [7.37, 9.526, 14.545], [11.22, 5.856, 0.076], [5.765, 5.594, 6.982], [12.067, 12.832, 14.511], [14.334, 7.97, 0.059], [8.979, 1.758, 12.95], [3.63, 5.223, 0.549], [3.711, 14.472, 5.443], [2.841, 10.504, 6.199], [3.581, 10.556, 0.821], [11.115, 7.199, 6.612], [14.239, 1.111, 3.541], [12.711, 5.653, 11.231], [11.714, 2.083, 10.305], [6.476, 13.042, 0.858], [5.093, 8.889, 9.605], [0.202, 6.034, 12.238], [1.35, 2.703, 9.176], [5.344, 14.239, 3.719], [12.464, 11.033, 9.142], [7.839, 2.875, 7.242], [10.047, 8.236, 9.919], [11.458, 13.911, 5.526], [2.84, 3.873, 5.961], [9.768, 9.71, 11.76], [1.114, 3.314, 0.036], [5.668, 5.337, 11.486], [1.767, 0.786, 2.575], [0.412, 6.013, 8.754], [0.012, 6.464, 6.443], [3.61, 5.114, 2.876], [10.419, 13.011, 7.413], [14.023, 8.641, 2.343], [8.383, 12.114, 6.658], [2.713, 11.764, 2.627], [3.521, 3.435, 9.707], [2.747, 7.212, 3.471], [1.325, 14.073, 0.735], [6.678, 1.635, 12.216], [0.468, 9.884, 13.541], [5.607, 2.918, 13.887], [7.984, 4.458, 3.92], [8.968, 0.449, 1.994], [9.84, 12.567, 13.621], [14.144, 0.805, 12.138], [8.652, 3.877, 1.805], [4.603, 1.453, 0.791], [6.026, 10.543, 3.723], [13.633, 9.11, 9.978], [5.244, 0.285, 8.868], [8.069, 7.071, 9.639], [14.524, 8.766, 6.553], [2.566, 6.963, 8.878], [8.419, 7.798, 2.85], [11.362, 8.905, 13.305], [13.021, 12.345, 4.756], [6.114, 10.412, 12.735], [5.32, 6.906, 0.225], [3.119, 0.753, 12.209], [0.39, 6.778, 3.276], [0.56, 3.205, 6.248], [8.953, 9.913, 6.01], [9.771, 4.092, 7.84], [14.252, 3.375, 4.076], [0.386, 13.264, 5.682], [1.107, 11.837, 7.33], [11.047, 4.051, 1.548], [7.656, 12.266, 10.07], [4.77, 7.239, 12.635], [1.755, 10.207, 4.17], [5.751, 1.759, 2.899], [12.109, 9.237, 6.291], [7.976, 5.462, 11.422], [3.112, 10.106, 9.483], [8.186, 2.291, 5.026], [9.954, 11.348, 2.63], [10.814, 7.73, 2.924], [12.165, 0.534, 0.187], [6.963, 12.598, 12.381], [11.384, 6.119, 4.465], [11.348, 2.375, 8.014], [1.501, 0.401, 8.654], [12.655, 12.192, 11.276], [3.614, 11.969, 10.909], [11.284, 0.648, 2.36], [1.257, 12.099, 11.288]]}}, "run_times": ["melt and quench on a learned NEP in LAMMPS, and an anneal on PET-MAD-S 1.6, 6 runs (100 atoms): 936 to 1,429 s each on 4 vCPUs (AMD EPYC).", "r²SCAN+rVV10 relaxation in VASP, 6 runs (100 atoms): 506 to 984 s each on 16 vCPUs (AMD EPYC, Intel Xeon).", "r²SCAN response to a field in VASP, 4 runs (100 atoms): 1,114 to 1,847 s each on 16 vCPUs (AMD EPYC, Intel Xeon).", "r²SCAN+rVV10 force constants in VASP, 4 runs (100 atoms): 603 to 764 s each on 16 vCPUs (AMD EPYC).", "r²SCAN+rVV10 elastic constants in VASP, 6 runs (100 atoms): 727 to 1,320 s each on 16 vCPUs (AMD EPYC, Intel Xeon).", "HSE06 levels in VASP, 4 runs (100 atoms): 178 to 355 s each on 16 vCPUs (AMD EPYC).", "r²SCAN optical spectrum in VASP, 4 runs (100 atoms): 421 to 808 s each on 16 vCPUs (AMD EPYC)."]}